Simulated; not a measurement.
{"formula": "Tl2Ni2US4", "space_group": "C2/m", "property": "band gap", "method": {"name": "HSE06, without phonons or spin–orbit coupling", "program": "dft", "known_error": "We have no test on such magnets, and in our tests on four magnetic dioxides of actinides HSE06 missed the measured gap by 0.3 eV on average."}, "notes": ["The least direct gap is taken within one spin.", "Spin–orbit coupling, which is left out, may narrow this gap.", "In our tests on 202 insulators with thallium, it took 0.15 eV off the gap in the median, and up to 1.0.", "HSE06 can open a false gap in a magnetic chalcogenide, pnictide or intermetallic compound of V, Cr, Fe, Co or Ni that is really a metal, or make a real gap far too wide: in one of our tests three times the measured one.", "HSE06 with spin–orbit coupling isn't set up here for magnets.", "Coordinates of k are in the reciprocal axes of the conventional cell.", "The remaining notes are on the crystal's structure and ground state.", "A partly filled 5f shell has several states in r²SCAN, and a calculation can end in one that is up to 0.1 eV per atom above the lowest, with another gap and another ranking of the magnetic orders. In our tests, r²SCAN's volumes for metals with moments on uranium ran from 4% too small to 7% too large.", "DFT can miss strong correlation in the 5f bands of uranium, so the real states at the Fermi level may be quite different.", "r²SCAN can give a metal moments that are too large, or that the real one lacks, and can choose the wrong order."], "caution": "Some of these results are doubtful; see the notes after them.", "structure": {"cell": {"a": 14.088, "b": 3.884, "c": 7.667, "beta": 108.58}, "sites": [["Tl", "4i", 0.142, 0, 0.5754], ["Ni", "4i", 0.3147, 0, 0.0059], ["U", "2a", 0, 0, 0], ["S", "4i", 0.1986, 0, 0.157], ["S", "4i", 0.4704, 0, 0.2228]], "relaxed_in": "r²SCAN", "starting_structure": "a calculated one from the Alexandria database"}, "values": {"band_gap_eV": 1.35, "gap_type": "indirect", "valence_top_at": "zone-boundary point k = (0, 0, 0.5)", "conduction_bottom_at": "zone-boundary point k = (1, 0, −0.5)", "least_direct_gap_eV": 1.48, "least_direct_gap_at": "zone-boundary point k = (1, 0, −0.5)", "band_gap_with_spin_orbit_eV": null}, "ground_state": {"method": "r²SCAN", "program": "dft", "energy_above_hull_meV_per_atom": 29, "band_gap_eV": 0.0, "band_gap_with_spin_orbit_eV": 0.0, "magnetic_order": "ferrimagnetic", "kind_of_order_is_decided_in_this_method": false}, "notes_on_the_results": {"notes": ["Both edges belong to the spin of the negative moments.", "HSE06's state is the lower of two that were found with the d or f orbitals filled differently, by 59 meV per atom.", "The structure was relaxed as a metal's, since r²SCAN leaves it no gap.", "The remaining notes are on the crystal's structure and ground state.", "The ground state's moments on uranium are the spins alone, without the orbital moments that spin–orbit coupling brings. The real moments on uranium, and their order, may be quite different, and in many such metals they vanish."]}, "run_times": {"this_property": ["HSE06 single point with band energies, 2 runs (9 atoms, 80 k-points, bands at 10 k-points, spin-polarised): 15 to 19 min each on 16 vCPUs (AMD EPYC).", "PBEsol+U single point, 2 runs (9 atoms, 16 k-points, spin-polarised): 19 s to 2.2 min each on 4 vCPUs (Intel Xeon).", "PBEsol+U search for the lowest filling of the orbitals (9 atoms, 16 k-points, spin-polarised, light settings): 3.9 min on 4 vCPUs (Intel Xeon).", "Together these used 9.5 vCPU-hours."]}}